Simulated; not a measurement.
{"formula": "VPd15Sn4", "space_group": "P4/mmm", "property": "magnetic moments under pressure", "method": {"name": "r²SCAN, from cells of slightly less and more volume with the shape and atoms relaxed, at 0 K", "program": "dft", "known_error": "In our tests of r²SCAN on three strongly magnetic metals, the net moment's fall with pressure was within 12% of the measured one in two of them, but three times too small in YFe₂, and in 29 crystals whose d ln m/d ln V was 1 or more, another meta-GGA found no magnetic order in half, and typically differed by a factor of two in the rest."}, "notes": ["The values leave out spin–orbit coupling.", "The remaining notes are on the crystal's structure and ground state.", "r²SCAN can give a metal moments that are too large, or that the real one lacks, and can choose the wrong order."], "structure": {"cell": {"a": 3.98, "c": 19.863}, "sites": [["V", "1a", 0, 0, 0], ["Pd", "1c", 0.5, 0.5, 0], ["Pd", "2e", 0, 0.5, 0.5], ["Pd", "2h", 0.5, 0.5, 0.1958], ["Pd", "2h", 0.5, 0.5, 0.3984], ["Pd", "4i", 0, 0.5, 0.0943], ["Pd", "4i", 0, 0.5, 0.2972], ["Sn", "2g", 0, 0, 0.1968], ["Sn", "2g", 0, 0, 0.399]], "relaxed_in": "r²SCAN", "starting_structure": "a calculated one from the Alexandria database"}, "values": {"log_moment_slope_with_log_volume": 1.51, "hydrostatic_bulk_modulus_GPa": 169}, "ground_state": {"method": "r²SCAN", "program": "dft", "energy_above_hull_meV_per_atom": 1, "magnetic_order": "antiferromagnetic"}, "notes_on_the_results": {"notes": ["With 2% less and more volume (steps of 0.02 in ln V), and the shape and atoms relaxed, in the same magnetic order, the pressure changes by +3.57 and −3.20 GPa, which is a bulk modulus of 169 GPa. Each 1% of volume changes a by 0.33% and c by 0.34%.", "The integral of the spin density's size, which is 0.11 μB per atom, changes by −3.06% when squeezed and by +2.98% when stretched, so d ln m/d ln V is 1.51."]}, "run_times": {"this_property": ["r²SCAN relaxation in a fixed cell, 7 runs (40 atoms, 243 k-points, spin-polarised): from 87 s to 4.7 min (both of those: 3 steps) on 16 vCPUs, summing to 22 min."]}}